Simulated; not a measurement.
{"formula": "ZnAl2Te4", "space_group": "I-4", "property": "electronic permittivity and Born charges", "method": {"name": "HSE06 perturbation theory, with the ions held, on the structure from r²SCAN+rVV10", "program": "dft", "known_error": "In our tests of HSE06 on 19 crystals without moments, the electronic permittivity was typically 2% from the measured one, and at worst 35% too low."}, "notes": ["The indices and the reflectance, at normal incidence, hold well below the gap and above the vibrations, and the polarisability is by Clausius and Mossotti's relation. A single permittivity is a mean over directions, and the single index and the reflectance follow from the mean electronic permittivity. The principal indices are listed lowest first, and the birefringence is their spread.", "Tensors have x along a and y in the plane of a and b, and a Born tensor is that of the atom at its site's listed position, with a row for each direction of the field. An element's sites are numbered in the structure's order.", "The structure's stability wasn't tested in HSE06.", "The values leave out spin–orbit coupling.", "The remaining notes are on the crystal's structure and ground state.", "The gap in r²SCAN+rVV10 is typically 20 to 30% too narrow, by our tests.", "With spin–orbit coupling a gap in r²SCAN+rVV10 is usually too narrow, so it needn't be nearer the real one than the gap without."], "structure": {"cell": {"a": 6, "c": 11.829}, "sites": [["Zn", "2a", 0, 0, 0], ["Al", "2b", 0, 0, 0.5], ["Al", "2c", 0, 0.5, 0.25], ["Te", "8g", 0.2349, 0.2617, 0.6328]], "relaxed_in": "r²SCAN+rVV10", "starting_structure": "a calculated one from the Materials Project"}, "values": {"electronic_permittivity": 7.18, "refractive_index": 2.68, "principal_refractive_indices": [2.676, 2.676, 2.686], "birefringence": 0.01, "reflectance_below_the_gap": 0.208, "electronic_polarisability_Å3_per_formula_unit": 34.2, "electronic_permittivity_tensor": [[7.16, 0, 0], [0, 7.16, 0], [0, 0, 7.22]], "born_charges_e": [{"site": "Zn", "mean": 2.08, "tensor": [[2.18, -0.29, 0], [0.29, 2.18, 0], [0, 0, 1.87]]}, {"site": "Al1", "mean": 2.4, "tensor": [[2.46, 0.48, 0], [-0.48, 2.46, 0], [0, 0, 2.27]]}, {"site": "Al2", "mean": 2.4, "tensor": [[2.19, -0.08, 0], [0.08, 2.19, 0], [0, 0, 2.81]]}, {"site": "Te", "mean": -1.72, "tensor": [[-1.8, -0.46, -0.44], [-0.41, -1.62, 0.36], [-0.4, 0.39, -1.74]]}]}, "ground_state": {"method": "r²SCAN+rVV10", "program": "dft", "energy_above_hull_meV_per_atom": 0, "magnetic_order": "none"}, "run_times": {"this_property": ["HSE06 single point (7 atoms, 3×3×3 k-mesh): 11 s on 16 vCPUs (AMD EPYC).", "HSE06 DFPT permittivity and Born charges with their ground state (7 atoms, 3×3×3 k-mesh, 6×6×6 k-mesh for the field's response in a reduced basis, 2×2×2 k-mesh for the exact exchange in that response): 7.5 min on 32 vCPUs (AMD EPYC).", "Together these used 4.0 vCPU-hours."]}}